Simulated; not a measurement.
{"formula": "Ti2OF5", "space_group": "P3_221", "property": "effective masses", "method": {"name": "r²SCAN+U without spin–orbit coupling or phonons, as the bare bands' conductivity masses, averaged over each edge's carriers at 300 K", "program": "The DFT code and BoltzTraP2 26.3.1"}, "notes": ["A carrier's mass is the harmonic mean over directions.", "The distance to the next band is the least at one k-point, among the states within 0.1 eV of the edge.", "A density-of-states mass is that of one band with both spins which would hold as many carriers.", "The moments are held in their order, which a real crystal may have lost at 300 K. Another order, even of nearly the same energy, can halve or double a heavy mass.", "These masses can depend strongly on the U, and with the same U two codes differed by a quarter in one of our tests. Real carriers in such a crystal may hop as small polarons, which are left out.", "The remaining notes are on the crystal's structure and ground state.", "In our tests on five chlorides and bromides, the gap in r²SCAN with a U was up to 1.5 eV too narrow. We have tested no fluoride, whose gap may be several eV too narrow.", "r²SCAN+U can choose the wrong magnetic order, or give one to a crystal that really has none.", "A U can give moments to a compound with one d electron that really has none, as it does the metal SrVO₃, and VO₂, whose ions really pair."], "caution": "Some of these results are doubtful; see the notes after them.", "values": {"electron_mass_mₑ": 2.6, "electron_masses_by_direction_mₑ": {"in the ab plane": 2.4, "along c": 3.3}, "electron_density_of_states_mass_mₑ": 1.3, "effective_density_of_conduction_states_at_300_K_per_cm3": 3.9e+19, "conduction_bottom_at": "Γ", "distance_to_the_next_conduction_band_of_its_spin_eV": 0.0, "distance_to_the_conduction_bottom_of_the_other_spin_eV": 0.45, "hole_mass_mₑ": 4.6, "hole_masses_by_direction_mₑ": {"in the ab plane": 3.2, "along c": 40}, "hole_density_of_states_mass_mₑ": 5.5, "effective_density_of_valence_states_at_300_K_per_cm3": 3.2e+20, "valence_top_at": "L", "distance_to_the_next_valence_band_of_its_spin_eV": 0.02, "distance_to_the_valence_top_of_the_other_spin_eV": "over 3"}, "structure": {"cell": {"a": 5.374, "c": 13.504}, "sites": [["Ti", "6c", 0.0156, 0.3227, 0.0788], ["O", "3a", 0.867, 0, "2/3"], ["F", "3b", 0.7703, 0, "1/6"], ["F", "6c", 0.1223, 0.681, 0.5067], ["F", "6c", 0.2372, 0.6831, 0.0039]], "relaxed_in": "r²SCAN+U (U = 1.4 eV on Ti)", "starting_structure": "a guess, made by putting other elements into another crystal's structure, and relaxing or resizing it with learned potentials"}, "ground_state": {"method": "r²SCAN+U", "program": "dft", "energy_above_hull_meV_per_atom": 21, "magnetic_order": "ferromagnetic", "kind_of_order_is_decided_in_this_method": false}, "notes_on_the_results": {"notes": ["Holes, whose edge lies at L: 3.16 mₑ in the ab plane and 40.1 along c, with a harmonic mean of 4.57. Their density-of-states mass, that of one band with both spins which would hold as many carriers as all their valleys do, is 5.48 mₑ. At the edge's own wavevector, the next band of its spin lies 0.22 eV lower. Among the states within 0.1 eV of the edge, that vertical distance falls to about 0.02 eV. The other spin's edge lies about 3.76 eV lower.", "The gap of these bands, 0.60 eV, is well under HSE06's, 1.33, but HSE06 can overstate the gaps of such compounds, so either may be the nearer.", "The real crystal may be a metal, without these band edges.", "The remaining notes are on the crystal's structure and ground state.", "The search of magnetic orders also led to another form, with space group C2 and 13.80 Å³ per atom, which is 5 meV per atom lower.", "Another structure of this formula, one built by analogy with a form of V₂OF₅, in space group P2_1, lies 11 meV per atom below the crystal.", "The magnetic order is undecided, since the lowest states are too close to rank with confidence.", "The gap depends on the order: in r²SCAN+U and on the same k-points, another state, with opposed spins and no net moment, has no gap."], "on_the_method": {"known_error": "We have no test on magnets or on bands as narrow as its holes', whose masses depend strongly on the functional and the U, and whose real carriers often hop as small polarons."}}, "run_times": {"this_property": ["r²SCAN+U single point with band energies, 7 runs (24 atoms, 400 k-points, spin-polarised): from 32 s (bands at 4 k-points) to 2.6 min (bands at 320 k-points) on 16 vCPUs, summing to 9.0 min.", "BoltzTraP2, band interpolation and Boltzmann transport (24 atoms, 10 bands, 195 irreducible k-points): 11 s on 4 vCPUs (AMD EPYC).", "Together these used 2.4 vCPU-hours."]}}